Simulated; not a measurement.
{"formula": "Ba2TiTe4", "space_group": "P2_1/m", "property": "band gap under pressure", "method": {"name": "r²SCAN+rVV10, from cells of slightly less and more volume with the shape and atoms relaxed, at 0 K", "program": "dft", "known_error": "In our tests of r²SCAN on nine mostly stiff crystals without moments, the gap's dE/d ln V was on average 1.0 eV from the measured one and its dE/dP 7 meV per GPa, though a soft crystal's error per GPa can be many times that."}, "notes": ["The slopes leave out spin–orbit coupling, which can change them.", "The remaining notes are on the crystal's structure and ground state.", "The gap in r²SCAN+rVV10 is typically 20 to 30% too narrow, by our tests."], "structure": {"cell": {"a": 7.553, "b": 7.524, "c": 9.801, "beta": 108.8}, "sites": [["Ba", "2e", 0.2127, 0.25, 0.0433], ["Ba", "2e", 0.2809, 0.25, 0.5777], ["Ti", "2e", 0.7862, 0.25, 0.205], ["Te", "2e", 0.5793, 0.25, 0.3711], ["Te", "2e", 0.6183, 0.25, 0.9287], ["Te", "4f", 0.0209, 0.5102, 0.2729]], "relaxed_in": "r²SCAN+rVV10", "starting_structure": "a calculated one from the Alexandria database"}, "values": {"gap_slope_with_pressure_meV_per_GPa": -80.6, "gap_slope_with_log_volume_eV": 1.96, "least_direct_gap_slope_with_log_volume_eV": 1.92, "hydrostatic_bulk_modulus_GPa": 24.4}, "ground_state": {"method": "r²SCAN+rVV10", "program": "dft", "energy_above_hull_meV_per_atom": 36, "band_gap_eV": 1.43, "band_gap_with_spin_orbit_eV": 1.37, "magnetic_order": "none"}, "notes_on_the_results": {"notes": ["With 2% less and more volume (steps of 0.02 in ln V), and the shape and atoms relaxed, the pressure changes by +0.50 and −0.47 GPa, which is a bulk modulus of 24.4 GPa. Each 1% of volume changes a by 0.60%, b by 0.41% and c by −0.07%, and the angles too.", "The r²SCAN+rVV10 gap changes by −42 meV when squeezed and by +36 meV when stretched, so dE/d ln V is 1.96 eV and dE/dP is −80.6 meV per GPa.", "The least direct gap changes by −41 meV when squeezed and by +35 meV when stretched, so its dE/d ln V is 1.92 eV and its dE/dP is −78.8 meV per GPa."]}, "run_times": {"this_property": ["r²SCAN+rVV10 relaxation in a fixed cell, 9 runs (14 atoms, 72 k-points): from 15 s (1 step) to 41 s (5 steps) on 16 vCPUs (AMD EPYC), summing to 4.1 min.", "r²SCAN+rVV10 single point with band energies, 3 runs (14 atoms, 3×3×3 k-mesh): from 14 s to 17 s (both of those: bands at 46 k-points) on 16 vCPUs (AMD EPYC), summing to 46 s.", "Together these used 78 vCPU-minutes."]}}